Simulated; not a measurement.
{"material": "amorphous Ga₈₇Sn₁₃ oxide", "nominal_atomic_percent": {"Ga": 33.92, "O": 61.01, "Sn": 5.07}, "how_its_cells_were_made": "The learned potential PET-MAD-S 1.6 cooled 6 melts of about 100 atoms (starting temperature 2800 to 3200 K) at 63 to 71 K/ps, with its pressure corrected to DFT's, to 45% of their starting temperature, and then to 300 K in a few ps. VASP, in r²SCAN+rVV10 without spin, then relaxed each glass's atoms and volume at 0 K. Springs kept the hot anions from pairing. So fast a quench leaves more disorder than a real glass has, and the composition may really crystallise or unmix.", "cell": "Number 1 of 6. One cell's values scatter about the glass's.", "atoms_in_the_cell": {"Ga": 34, "O": 61, "Sn": 5}, "structure": {"method": "A learned potential's quench, last relaxed in r²SCAN+rVV10 by our DFT code.", "cubic_cell_side_angstrom": 10.532, "positions_angstrom": {"Ga": [[8.23, 9.49, 9.23], [8.52, 3.95, 8.93], [9.26, 1.18, 6.91], [0.25, 9.3, 1.34], [7.1, 10.26, 5.28], [10.4, 1.28, 9.76], [7.69, 1.84, 0.82], [1.1, 4.2, 8.75], [1.29, 4.01, 2.86], [6.86, 7.54, 7.07], [4.45, 8.51, 5.06], [6.31, 6.13, 4.36], [3.71, 9.81, 8.03], [5.24, 0.33, 2.76], [4.67, 0.79, 10.52], [8.46, 4.09, 3.02], [1.96, 0.81, 2.09], [9.27, 0.79, 3.44], [1.28, 8.68, 4.36], [10.24, 4.06, 5.75], [3.18, 3.31, 0.49], [9.13, 6.78, 4.89], [10.46, 6.41, 2.2], [5.08, 3.65, 2.98], [5.24, 4.9, 7.45], [1.22, 1.28, 5.13], [3.84, 2.51, 8.23], [6.72, 1.47, 7.76], [4.47, 1.34, 5.4], [8.06, 6.71, 0.06], [0.72, 9.45, 7.5], [2.67, 7.21, 7.58], [3.41, 6.56, 3.12], [5.93, 4.41, 10.18]], "O": [[10.27, 3.11, 9.49], [8.67, 0.72, 10.22], [1.22, 4.4, 4.72], [6.86, 8.02, 8.84], [6.24, 1.18, 6.01], [4.33, 10.23, 4.4], [8.41, 2.24, 2.58], [7.65, 7.44, 4.07], [2.13, 9.06, 8.58], [0.58, 7.54, 0.79], [2.77, 7.67, 4.47], [3.69, 7.17, 1.32], [9.84, 8.7, 8.59], [5.56, 1.81, 9.05], [9.13, 5.77, 9.48], [6.25, 8.79, 5.9], [6.09, 1.08, 1.16], [3.75, 7.0, 9.28], [8.67, 7.16, 6.61], [8.94, 4.88, 4.73], [3.88, 4.77, 3.89], [8.86, 0.3, 5.21], [9.33, 9.72, 2.46], [7.87, 10.49, 7.7], [5.9, 8.83, 1.47], [2.79, 2.17, 4.99], [6.82, 4.77, 8.48], [3.94, 8.4, 6.85], [10.11, 4.51, 2.29], [1.94, 4.52, 10.46], [0.53, 1.39, 3.39], [10.51, 7.38, 3.86], [2.28, 2.73, 2.03], [4.81, 3.86, 1.16], [2.19, 3.34, 7.54], [5.18, 2.02, 3.69], [0.13, 0.65, 8.02], [8.61, 6.61, 1.87], [8.23, 2.59, 7.62], [3.71, 0.38, 1.63], [6.16, 6.03, 6.2], [0.79, 0.39, 0.57], [4.39, 4.22, 9.08], [10.38, 2.28, 5.87], [3.5, 5.71, 6.77], [6.29, 6.19, 0.28], [3.72, 0.88, 7.19], [1.81, 5.76, 2.31], [4.71, 3.32, 6.51], [8.39, 8.56, 0.32], [1.34, 6.22, 8.81], [0.92, 7.62, 6.67], [6.95, 10.21, 3.42], [7.6, 3.53, 0.09], [4.72, 9.71, 9.59], [1.11, 10.04, 5.65], [10.24, 4.8, 7.4], [1.52, 9.54, 2.7], [5.06, 7.26, 3.74], [6.69, 4.63, 3.29], [3.16, 1.85, 9.92]], "Sn": [[5.16, 7.87, 10.44], [2.26, 6.51, 0.11], [7.65, 8.56, 2.33], [10.09, 6.79, 7.99], [2.98, 4.1, 5.71]]}}, "density": {"method": "The volume that VASP's r²SCAN+rVV10 gave after the learned potential's quench.", "known_error": "It was 4% from the measured density (root mean square) in 45 oxide glasses and dense films.", "g_per_cm3": 5.6}, "thermal_conductivity": {"method": "Calculated by the harmonic theory of Allen and Feldman, in r²SCAN+rVV10 without spin, by our plane-wave PAW DFT code. That relaxed the cell's atoms again at its volume, to 0.003 eV/Å, and found its force constants by perturbation theory, at 500 eV and Γ. They were interpolated to 4×4×4 wavevectors, with the long-ranged forces of the Born charges. A mode's diffusivity sums its couplings to the others by the heat flux, and we gave that sum's delta function a Gaussian's standard deviation of 1.1 meV, which is four spacings of the lower half of the modes. The modes have Bose–Einstein statistics, and the structure is frozen at every temperature. Anharmonicity, the long free paths of sound waves, any electrons' heat and a film's interfaces are left out.", "known_error": "It usually reads low, and it failed its check on films. For about 55 bulk oxide glasses at room temperature, it gave a median 0.8 of the measured value, and 0.65 to 1.1 for eight in ten. About a quarter of those were measured as diffusivities, which we multiplied by our own heat capacities. For 19 oxide and nitride films the median was 0.8 too, but that range was 0.5 to 1.6, and it predicted the changes between one laboratory's films no better than assuming none. In–Zn and In–Ga–Zn oxides read 0.45 to 0.75, and no oxide of Hf or Zr could be checked. Other temperatures are nearly unchecked, and the cold values can be much lower still, as Si₃N₄'s was at 100 K.", "at_300_k_w_per_m_k": 0.909, "along_x_y_and_z_at_300_k_w_per_m_k": [0.882, 0.908, 0.938], "by_temperature_w_per_m_k": {"100 K": 0.48, "150 K": 0.654, "200 K": 0.771, "250 K": 0.852, "300 K": 0.909, "400 K": 0.98, "500 K": 1.02, "600 K": 1.04}}, "dielectric_response": {"method": "Perturbation theory in r²SCAN+rVV10 by our DFT code, on a shifted 2×2×2 mesh, with the ions' part from the harmonic modes at Γ. One soft mode can dominate that part in a cell.", "known_error": "These weren't themselves checked against measurements. In 356 oxide cells both constants were a median 2% above those of a method in VASP, whose static constant erred by about 25% against measured oxides. That one was 1.6 to 1.8 times too high for five of nine films with much La or Zr, and only 0.4 to 0.6 of the four highest measured constants, those of Nb₂O₅, SrTa₂O₆, LaLuO₃ and a bismuth borate.", "electronic_dielectric_constant": 3.74, "static_dielectric_constant": 11.3, "mean_born_charges_e": {"Ga": 3.01, "O": -2.01, "Sn": 4.03}}, "run_times": ["r²SCAN+rVV10 relaxation, perturbation theory with a field and Allen–Feldman sums in our DFT code (100 atoms): 618 s on 16 vCPUs (AMD EPYC)."]}